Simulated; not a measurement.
{"formula": "Sr3Cd8Ge4", "space_group": "I4/mmm", "property": "optical response and colour of a metal", "method": {"name": "r²SCAN", "program": "dft", "known_error": "In our tests on 21 metals, its reflectance near 633 nm missed the measured one by 4 percentage points in the median, but by 19 to 28 in copper, TiN and AuAl₂, and in an earlier test by 38 in VN."}, "notes": ["The spectrum is that of independent particles, without local fields or spin–orbit coupling. The free electrons' damping isn't calculated, but taken as 0.1 eV. The transitions between bands are smeared by 0.1 eV, and their lifetimes, which would smooth peaks and dips, are left out.", "A reflectance is a flat surface's at normal incidence, and the colour is that of its mirror reflection in daylight. They and ε are means over polarisations. The film is free-standing and has that mean ε, and the sunlight is AM1.5G. The sphere is far smaller than the wavelength, and a value for a range is a mean over photon energy. The dip is the lowest clear local minimum from 390 to 750 nm, and its place is only rough.", "The lowest plasmon is taken as the first energy at which ε₁ rises through zero with an ε₂ under 2, or under 5 if that zero is sharp. The strongest peak of energy loss can lie far higher. Over 8 eV ε₁ often grazes zero, so the plasmon can be many eV wide, and another zero could have counted. Its energy hasn't been tested against measurement."], "values": {"unscreened_plasma_energy_of_free_electrons_eV": 3.93, "least_unscreened_plasma_energy_over_polarisations_eV": 1.86, "polarisation_of_plasmon_and_onset": "across c", "lowest_plasmon_eV": 10.48, "interband_onset_eV": null, "reflectance_percent": {"450 nm": 56, "550 nm": 50, "633 nm": 47, "650 nm": 47}, "permittivity_at_633_nm": {"ε1": 3.9, "ε2": 18}, "dip_in_reflectance": {"wavelength_nm": 390, "reflectance_percent": 53}, "interband_ε2": {"0.5 eV": 15, "0.75 eV": 11, "1 eV": 16, "1.25 eV": 28, "1.5 eV": 24, "2 eV": 18, "3 eV": 16, "5 eV": 5.1}, "colour_CIELAB": {"L*": 76, "a*": -1, "b*": -4, "C*": 4}, "sunlight_absorbed_by_an_opaque_piece_percent": 47, "daylight_through_a_10_nm_film_percent": 24, "width_of_hyperbolic_range_eV": 0.37, "absorption_of_a_small_sphere_in_water_um2_per_um3": {"400 to 700 nm": 12, "700 to 1350 nm": 7.0}, "mean_interband_ε2_from_800_to_2500_nm": 19}, "structure": {"cell": {"a": 4.516, "c": 35.941}, "sites": [["Sr", "2a", 0, 0, 0], ["Sr", "4e", 0, 0, 0.3291], ["Cd", "4d", 0, 0.5, 0.25], ["Cd", "4e", 0, 0, 0.1303], ["Cd", "8g", 0, 0.5, 0.0816], ["Ge", "4e", 0, 0, 0.2039], ["Ge", "4e", 0, 0, 0.4651]], "relaxed_in": "r²SCAN", "starting_structure": "a calculated one from the Open Quantum Materials Database"}, "ground_state": {"method": "r²SCAN", "program": "dft", "energy_above_hull_meV_per_atom": 0, "magnetic_order": "none"}, "notes_on_the_results": {"notes": ["The free electrons' plasma energy is 3.93 eV (4.6 across c and 1.9 along c). The plasmon is given for light polarised across c, where the crystal conducts best. That polarisation's ε₁ first rises through zero at 1.10 eV, but with an ε₂ of 8.6 that is too damped to count as a plasmon. The lowest zero that is sharp, or has little loss, is the plasmon at 10.48 eV.", "Up to 8 eV, the mean ε₂ of the transitions between bands has local peaks of 27 at 1.3 eV and 22 at 2.8 eV. For light polarised across c, the ε₂ of the transitions between bands is already over 1 at 0.3 eV, the lowest energy that is looked at, so no onset is given. A clear window, in which it stays under 1 just above the plasmon, is looked for only where the plasmon lies under 5 eV.", "At 633 nm, by axis, ε is 8.6 + 12i across c and −5.5 + 29i along c. Depending on the polarisation, it reflects 40% across c and 63% along c, a contrast of 23 points.", "Between 0.5 and 5 eV, a small sphere of it in water absorbs with its most prominent peak at 1.04 eV, where its cross-section for each volume is 9.5 μm² per μm³ and ε is −3.0 + 8.1i for the polarisation that absorbs most. By 5 eV that cross-section has risen further, to 101. The sphere's plasmon needs ε₁ near −3.5 and a small ε₂.", "From 0.57 eV to 0.94 eV the crystal is hyperbolic: ε₁ is negative for one polarisation and positive for another, and in both larger in size than ε₂. The loss matters least at 0.64 eV, where ε is −34 + 18i across c and 29 + 15i along c. Its lower end is set by the positive ε₁, and just beyond it ε is 23 + 24i along c. Its upper end is set by the negative ε₁, and just beyond it ε is −8.3 + 8.5i across c."]}, "run_times": {"this_property": ["r²SCAN single point with independent-particle optics (15 atoms, 200 k-points, 242 bands, k·p interpolation between the k-points): 3.6 min on 4 vCPUs (AMD EPYC)."]}}